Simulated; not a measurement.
{"formula": "SrLa2MgRu", "space_group": "P4/mmm", "property": "Mössbauer parameters", "of": {"nucleus": "99Ru"}, "method": {"name": "r²SCAN", "program": "dft", "known_error": "In our tests its isomer shifts missed 11 measured ones by 0.06 mm/s on average, of a range of 1.9."}, "notes": ["The parameters are for atoms at rest. Velocities are for the γ ray of 89.4 keV. The coupling is eQVzz, for the excited level's tabulated quadrupole moment Q of +231 mb (Stone, IAEA, INDC(NDS)-0833, 2021).", "The isomer shift is against Ru metal, from the density at the nucleus by a straight line that is fitted to the measured shifts of 11 sites. Four of those are complex ions, which we calculated in salts of our own choice. We haven't compared this nucleus's calculated couplings with measured ones."], "structure": {"cell": {"a": 5.436, "c": 5.626}, "sites": [["Sr", "1a", 0, 0, 0], ["La", "2e", 0, 0.5, 0.5], ["Mg", "1c", 0.5, 0.5, 0], ["Ru", "1d", 0.5, 0.5, 0.5]], "relaxed_in": "r²SCAN", "starting_structure": "a calculated one from the Alexandria database"}, "values": {"sites": {"Ru": {"isomer_shift_mm_per_s": -0.07, "quadrupole_coupling_mm_per_s": -1.3, "Vzz_1e21_V_per_m2": -16.8, "asymmetry": 0, "Vzz_axis": "along c (towards a neighbouring Mg)"}}}, "ground_state": {"method": "r²SCAN", "program": "dft", "energy_above_hull_meV_per_atom": 78, "magnetic_order": "none"}, "notes_on_the_results": {"notes": ["By Löwdin's projections, Ru's d orbitals hold 7.66 electrons, and dxy + dx²−y² − (dxz + dyz)/2 − dz² is −0.11, with z along the axis of Vzz. These counts move charge from anions to cations, so they compare only between sites with like neighbours, and to about 0.03 electron. A positive imbalance makes Vzz more positive, but uneven p orbitals, which aren't counted, often outweigh it."]}, "run_times": {"this_property": ["r²SCAN single point with electric field gradients, 2 runs (5 atoms): 17 s (1,134 k-points) and 29 s (2,420 k-points) on 4 vCPUs (AMD EPYC).", "r²SCAN single point (5 atoms, 588 k-points): 16 s on 4 vCPUs (AMD EPYC).", "Together these used 4.1 vCPU-minutes."]}}